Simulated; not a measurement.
{"formula": "Ta6Fe16Si7", "space_group": "Fm-3m", "property": "electric field gradients and quadrupole couplings", "method": {"name": "r²SCAN", "program": "dft", "known_error": "In our tests on 74 crystals, none a known magnet or with a U, 83 quadrupole couplings lay typically 10% from the measured ones, but small ones can be far off, and in four salts with nearly degenerate d orbitals Fe's Mössbauer splittings were mostly 1.6 to 3 times too large."}, "notes": ["The gradients are for atoms at rest. Vzz is the tensor's principal value of largest size. A coupling is the size of eQVzz/h, for the isotope's tabulated quadrupole moment Q (Stone, IAEA, INDC(NDS)-0833, 2021). A site's number counts its element's sites in the structure's order.", "Spin–orbit coupling is left out, which can move the gradients at and beside Ta. In our tests it moved some heavy elements' by next to nothing, and Bi's in Bi₂Se₃ by over half.", "The remaining notes are on the crystal's structure and ground state.", "r²SCAN puts the magnetic metals Cr, Fe and Co too low in energy beside many of their compounds, so one that has been made can seem unstable, most of all where that element is among its competing phases.", "r²SCAN can give a metal moments that are too large, or that the real one lacks, and can choose the wrong order."], "caution": "The crystal's structure or ground state is in some doubt; see the notes after the results.", "values": {"sites": {"Ta": {"Vzz_1e21_V_per_m2": 7.23, "asymmetry": 0.0, "Vzz_axis": "along ⟨100⟩", "isotope": "181Ta", "quadrupole_coupling_size_MHz": 555, "highest_NQR_line_MHz": 119}, "Fe1": {"Vzz_1e21_V_per_m2": -1.97, "asymmetry": 0.07}, "Fe2": {"Vzz_1e21_V_per_m2": 0.92, "asymmetry": 0.28}, "Si1": {"Vzz_1e21_V_per_m2": 0.91, "asymmetry": 0.0}, "Si2": {"Vzz_1e21_V_per_m2": -3.47, "asymmetry": 0.36}}}, "structure": {"cell": {"a": 11.327}, "sites": [["Ta", "24e", 0.3031, 0, 0], ["Fe", "32f", 0.1191, 0.1191, 0.1191], ["Fe", "32f", 0.329, 0.329, 0.329], ["Si", "4a", 0, 0, 0], ["Si", "24d", 0, 0.25, 0.25]], "relaxed_in": "r²SCAN", "starting_structure": "a calculated one from the Materials Project"}, "ground_state": {"method": "r²SCAN", "program": "dft", "energy_above_hull_meV_per_atom": 54, "magnetic_order": "antiferromagnetic"}, "notes_on_the_results": {"notes": ["Among the atoms of Ta, Vzz lies along 3 different directions.", "By Löwdin's projections, Ta's d orbitals hold 4.11 electrons, and dxy + dx²−y² − (dxz + dyz)/2 − dz² is +0.01, with z along the axis of Vzz. These counts move charge from anions to cations, so they compare only between sites with like neighbours, and to about 0.03 electron. A positive imbalance makes Vzz more positive, but uneven p orbitals, which aren't counted, often outweigh it.", "At Fe1, Fe2, Si1 and Si2, a coarser mesh of k-points may change the gradient by up to a quarter, or by 0.04 × 10²¹ V/m² where it is small.", "The gradients are those of the magnetic state, whose order, uneven filling of the orbitals or slight distortion can give a site a gradient or an asymmetry that the structure's symmetry forbids. Where it makes a site's atoms differ, the largest is given. Vzz runs from +5.05 to +7.23 at Ta and from −3.47 to −3.08 at Si2. An NQR line leaves out the hyperfine field of that order, which would split it.", "The remaining notes are on the crystal's structure and ground state.", "In its magnetic order, a distortion strains the crystal by up to 0.5% and shifts atoms by up to 0.05 Å, which is averaged out in the structure that is given."]}, "run_times": {"this_property": ["r²SCAN single point with electric field gradients, 2 runs (58 atoms, spin-polarised): 99 s (72 k-points) and 3.2 min (150 k-points) on 16 vCPUs (AMD EPYC).", "r²SCAN single point (58 atoms, 150 k-points, spin-polarised): 5.1 min on 16 vCPUs (AMD EPYC).", "Together these used 2.7 vCPU-hours."]}}